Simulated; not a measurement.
{"material": "amorphous Ga₈₇Sn₁₃ oxide", "nominal_atomic_percent": {"Ga": 33.92, "O": 61.01, "Sn": 5.07}, "how_its_cells_were_made": "The learned potential PET-MAD-S 1.6 cooled 6 melts of about 100 atoms (starting temperature 2800 to 3200 K) at 63 to 71 K/ps, with its pressure corrected to DFT's, to 45% of their starting temperature, and then to 300 K in a few ps. VASP, in r²SCAN+rVV10 without spin, then relaxed each glass's atoms and volume at 0 K. Springs kept the hot anions from pairing. So fast a quench leaves more disorder than a real glass has, and the composition may really crystallise or unmix.", "cells": 6, "density": {"method": "The volume that VASP's r²SCAN+rVV10 gave after the learned potential's quench.", "known_error": "It was 4% from the measured density (root mean square) in 45 oxide glasses and dense films.", "g_per_cm3": 5.51}, "thermal_conductivity": {"method": "Calculated by the harmonic theory of Allen and Feldman, in r²SCAN+rVV10 without spin, by our plane-wave PAW DFT code. That relaxed each cell's atoms again at its volume, to 0.003 eV/Å, and found its force constants by perturbation theory, at 500 eV and Γ. They were interpolated to 4×4×4 wavevectors, with the long-ranged forces of the Born charges. A mode's diffusivity sums its couplings to the others by the heat flux, and we gave that sum's delta function a Gaussian's standard deviation of 1.1 meV, which is four spacings of the lower half of the modes. The modes have Bose–Einstein statistics, and the structure is frozen at every temperature. Anharmonicity, the long free paths of sound waves, any electrons' heat and a film's interfaces are left out.", "known_error": "It usually reads low, and it failed its check on films. For about 55 bulk oxide glasses at room temperature, it gave a median 0.8 of the measured value, and 0.65 to 1.1 for eight in ten. About a quarter of those were measured as diffusivities, which we multiplied by our own heat capacities. For 19 oxide and nitride films the median was 0.8 too, but that range was 0.5 to 1.6, and it predicted the changes between one laboratory's films no better than assuming none. In–Zn and In–Ga–Zn oxides read 0.45 to 0.75, and no oxide of Hf or Zr could be checked. Other temperatures are nearly unchecked, and the cold values can be much lower still, as Si₃N₄'s was at 100 K.", "numerical_tests": "In tests on three to fourteen oxide cells each, other k-points, a higher cutoff or HSE06 moved the value at 300 K by under 2%. Twice the atoms moved Al₂O₃'s by 2%, and SiO₂'s by −1 ± 8%. VASP's force constants, with our own sum, agreed within 3% in two cells.", "cautions": ["Some of these results are doubtful; see the notes after them."], "at_300_k_w_per_m_k": 0.897, "its_standard_error_over_the_cells": 0.009, "by_cell_at_300_k_w_per_m_k": {"1": 0.909, "2": 0.859, "3": 0.898, "4": 0.884, "5": 0.904, "6": 0.925}, "thermal_diffusivity_at_300_k_mm2_per_s": 0.347, "by_temperature_w_per_m_k": {"100 K": 0.483, "150 K": 0.651, "200 K": 0.764, "250 K": 0.842, "300 K": 0.897, "400 K": 0.965, "500 K": 1.0, "600 K": 1.03}, "notes_on_the_results": {"cautions": ["In cell 5, the Bragg reflections are near or over our limit for a glass, so there may be some crystalline order.", "In cell 5, some interpolated modes away from Γ are imaginary, and are left out."]}}, "minimum_thermal_conductivity": {"method": "Cahill and Pohl's formula, for comparison, with the speeds of sound from Voigt's averages of VASP's r²SCAN+rVV10 elastic constants. For those a learned potential proposed how the ions follow a strain.", "known_error": "For about 75 oxides and nitrides, the value at 300 K was a median 1.0 times the measured one, and 0.7 to 1.6 for eight in ten. Such cells' Young's moduli average about a fifth under the measured ones, so the speeds are probably a tenth low.", "longitudinal_and_transverse_speeds_km_per_s": [5.64, 2.86], "at_300_k_w_per_m_k": 1.1, "at_high_temperature_w_per_m_k": 1.2}, "thermodynamics": {"method": "Our harmonic sums over the same r²SCAN+rVV10 modes of our DFT code, at constant volume.", "known_error": "They weren't checked against measurements. They leave out anharmonicity, expansion, the glass transition and the configurational entropy.", "heat_capacity_j_per_g_k": {"100 K": 0.19, "150 K": 0.288, "200 K": 0.365, "250 K": 0.424, "300 K": 0.468, "400 K": 0.526, "500 K": 0.559, "600 K": 0.579}, "vibrational_entropy_at_300_k_j_per_k_and_mole_of_atoms": 18.9, "zero_point_energy_mev_per_atom": 71.3}, "vibrations": {"method": "Our sums over the same harmonic r²SCAN+rVV10 modes and Allen–Feldman diffusivities of our DFT code, with the cells pooled. A participation ratio is 1 where all atoms share a mode's energy equally.", "known_error": "They weren't checked against measurements. In four cells of various glasses, VASP's wavenumbers agreed within about 5 cm⁻¹ (root mean square). So small a cell describes the lowest band poorly, and overstates a localised mode's participation ratio.", "columns": ["per cent of the modes", "their mean diffusivity in mm²/s", "per cent of the conductivity at 300 K", "their mean participation ratio at Γ", "per cent of the infrared intensity at Γ, by the Born charges of every cell"], "by_wavenumber_per_cm": {"0 to 50": [1.0, 1.212, 4.8, 0.17, 0.1], "50 to 100": [5.9, 0.614, 13.9, 0.32, 0.8], "100 to 150": [9.7, 0.47, 17.2, 0.37, 1.4], "150 to 200": [10.0, 0.419, 15.3, 0.4, 2.5], "200 to 250": [9.5, 0.381, 12.8, 0.42, 6.0], "250 to 300": [8.6, 0.338, 9.8, 0.43, 7.4], "300 to 350": [7.6, 0.275, 6.7, 0.41, 6.5], "350 to 400": [5.5, 0.202, 3.3, 0.33, 6.0], "400 to 450": [4.2, 0.175, 2.0, 0.22, 6.5], "450 to 500": [4.8, 0.197, 2.4, 0.22, 13.3], "500 to 550": [5.4, 0.215, 2.7, 0.24, 14.2], "550 to 600": [5.9, 0.225, 2.8, 0.24, 11.2], "600 to 650": [5.4, 0.213, 2.2, 0.23, 9.2], "650 to 700": [5.0, 0.203, 1.8, 0.2, 6.7], "700 to 750": [5.0, 0.176, 1.4, 0.18, 4.3], "750 to 800": [3.9, 0.112, 0.6, 0.1, 2.3], "800 to 850": [2.2, 0.042, 0.1, 0.05, 1.2], "850 to 900": [0.4, 0.016, 0.0, 0.02, 0.4]}}, "dielectric_response": {"method": "Perturbation theory in r²SCAN+rVV10 by our DFT code, on a shifted 2×2×2 mesh, with the ions' part from the harmonic modes at Γ. One soft mode can dominate that part in a cell, so these are medians over every cell.", "known_error": "These weren't themselves checked against measurements. In 356 oxide cells both constants were a median 2% above those of a method in VASP, whose static constant erred by about 25% against measured oxides. That one was 1.6 to 1.8 times too high for five of nine films with much La or Zr, and only 0.4 to 0.6 of the four highest measured constants, those of Nb₂O₅, SrTa₂O₆, LaLuO₃ and a bismuth borate.", "electronic_dielectric_constant": 3.72, "static_dielectric_constant": 11.9, "mean_born_charges_e": {"Ga": 2.99, "O": -1.99, "Sn": 4.02}}, "run_times": ["r²SCAN+rVV10 relaxation, perturbation theory with a field and Allen–Feldman sums in our DFT code, 6 runs (100 atoms): 568 to 638 s each on 16 vCPUs (AMD EPYC)."]}